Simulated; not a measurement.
{"formula": "GaAs", "space_group": "P6_3mc", "property": "point defect", "of": {"defect": "Se on As's site"}, "method": {"name": "HSE06 supercell at one k-point, with the atoms held where r²SCAN left them after a search in PBEsol, and corrected for its size", "program": "VASP 6.6.1, with our DFT code for the band gap and the permittivities, and pydefect 0.10.1 for the correction", "known_error": "Twenty donors' levels were 0.13 eV from measured ones on average, but the eight deeper than 0.1 eV were 0.3 off and the worst 1.2."}, "notes": ["Charges from +1 to −1 were calculated, in a supercell of 48 atoms whose images lie 10.4 Å apart. There, at one mean-value k-point, away from Γ, VASP relaxed twelve defect structures with PBEsol, and then, with r²SCAN, the best at each charge that the defect held. A relaxation stops, often at its first step in the second functional, once it is predicted to gain under 4 meV more in the first or 8 meV in the second, and that gain is counted. One that runs out of steps may have up to 50 meV left. The size correction (after Kumagai and Oba) uses a static permittivity of 12.7 to 13.4 by axis.", "Only the nearest neighbours are listed, so longer bonds may be left out.", "A shallow level's depth isn't the hybrid's own, since the model takes its mass and permittivity from the study in r²SCAN."], "structure": {"cell": {"a": 3.994, "c": 6.587}, "sites": [["Ga", "2b", "1/3", "2/3", 0], ["As", "2b", "1/3", "2/3", 0.3739]], "relaxed_in": "r²SCAN", "starting_structure": "a calculated one from the Open Quantum Materials Database"}, "values": {"host_band_gap_eV": 1.34, "stable_charges": [1, 0], "transition_levels": [{"charges": "+1/0", "above_valence_band_eV": 1.34, "below_conduction_band_eV": 0.0, "kind": "shallow donor"}]}, "measured": ["Measured on GaAs (phase not stated): defect level below the conduction band 0.0059 eV (for Se, 4 K, donor, optical).", "Measured on GaAs (F-43m): defect level below the conduction band 5.89 meV (for Se, shallow donor).", "Measured on GaAs (F-43m): defect level below the conduction band 0.0059 eV (for Se, donor, As site).", "Measured on GaAs (zincblende, F-43m): defect level below the conduction band 0.0059 eV (for Se, donor).", "Measured on GaAs (F-43m): defect level below the conduction band 5.79 meV (for Se, donor).", "Measured on GaAs (zincblende, F-43m): defect level below the conduction band 0.00589 eV (for Se, donor)."], "ground_state": {"method": "r²SCAN", "program": "our DFT code", "energy_above_hull_meV_per_atom": 11, "magnetic_order": "none"}, "notes_on_the_results": {"notes": ["VASP then ran HSE06 on three of the defect's structures and on the perfect cell, with the atoms held. Those are the states that were stable in r²SCAN or might become so, and the hybrid hasn't tested any other charge. The valence-band top is the perfect cell's highest level, moved by r²SCAN's step from its k-point to the true top, and the gap of 1.3 eV is HSE06's by our DFT code.", "As the Fermi level rises through the gap, the defect's charge goes from +1 to 0. (+1/0) is shallow: no deeper state of its electron was found, and a hydrogen-like model with a calculated band mass of 0.091 free-electron masses binds it by under 0.01 eV. No negative state was found to be stable in the gap (though the crossing (+1/−1) lies only 0.37 eV inside the conduction band).", "Counting from the valence-band top, the study from r²SCAN's energies, in the same gap, has (+1/0) shallow, under 0.01 eV from the conduction-band bottom by a hydrogen-like model.", "At a charge of +1, it has 4 Ga at 2.55 Å, where As had 4 Ga at 2.45 Å.", "The remaining notes are on the crystal's structure and ground state.", "The crystal lies 11 meV per atom above another structure of this formula, a measured one (COD 9008845) in space group F-43m.", "At its size, the gap in r²SCAN is typically 20 to 40% too narrow, by our tests, and can be under half the real one."]}, "run_times": {"this_property": ["Our DFT code, r²SCAN single point (4 atoms, 144 k-points): 5 s on 4 vCPUs (AMD EPYC).", "Our DFT code, HSE06 single point with band energies (4 atoms, 196 k-points, bands at 1 k-point): 20 s on 16 vCPUs (AMD EPYC).", "Our DFT code, r²SCAN single point with band energies (4 atoms, 320 k-points, bands at 4 k-points): 7 s on 4 vCPUs (AMD EPYC).", "Our DFT code, r²SCAN DFPT Γ-point phonons, permittivity and Born charges with their ground state (4 atoms, 320 k-points, 1,152-point k-mesh for the density and further k-points of its own for the field's response): 88 s on 4 vCPUs (AMD EPYC).", "pydefect, finite-size charge corrections, 13 runs: 2 to 3 s each on 4 vCPUs, summing to 27 s.", "Its runs, timed or not, include those on the perfect crystal, and the semilocal search for the defect's structures."]}}